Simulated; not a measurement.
{"formula": "Pb3Te2At2", "space_group": "C2/m", "property": "effective masses", "method": {"name": "r²SCAN+rVV10 without spin–orbit coupling or phonons, as the bare bands' conductivity masses, averaged over each edge's carriers at 300 K", "program": "The DFT code and BoltzTraP2 26.3.1", "known_error": "In our tests on two lead chalcogenides, of whose gaps spin–orbit coupling takes much, masses without it were about four times the measured ones or more."}, "notes": ["A carrier's mass is the harmonic mean over directions.", "The distance to the next band is the least at one k-point, among the states within 0.1 eV of the edge.", "Coordinates of k are in the reciprocal axes of the conventional cell.", "The remaining notes are on the crystal's structure and ground state.", "Nearly all the compounds of At from which the hull is built are copies of like elements' compounds, so a missing competing phase is likelier than usual.", "Spin–orbit coupling, left out unless a result names it, is strong in At. In our r²SCAN tests it raised four astatides' formation energies by 0.2 eV per At atom, lowered KAtF₄'s by as much, and narrowed the astatides' gaps by up to 0.9 eV.", "The ground state's two gaps alone don't show whether spin–orbit coupling has inverted the bands.", "Without spin–orbit coupling, the gap in r²SCAN+rVV10 of a compound of Pb, Bi or Po can be far wider than the real one, as it is in PbTe and Bi₂Te₃.", "With spin–orbit coupling a gap in r²SCAN+rVV10 is usually too narrow, unless the bands are inverted, so it needn't be nearer the real one than the gap without."], "caution": "Some of these results are doubtful; see the notes after them.", "values": {"electron_mass_mₑ": 0.24, "electron_masses_by_direction_mₑ": {"along b": 0.19, "at 12° from [101]": 0.2, "at 23° from [10−1]": 0.41}, "electron_density_of_states_mass_mₑ": 0.37, "effective_density_of_conduction_states_at_300_K_per_cm3": 5.7e+18, "conduction_bottom_at": "near k = (0.85, 0, 0.17)", "distance_to_the_next_conduction_band_eV": 0.38, "hole_mass_mₑ": 0.22, "hole_masses_by_direction_mₑ": {"along b": 0.11, "at 15° from a": 0.26, "at 15° from the normal to the ab plane": 5.5}, "hole_density_of_states_mass_mₑ": 0.54, "effective_density_of_valence_states_at_300_K_per_cm3": 1e+19, "valence_top_at": "zone-boundary point k = (1, 0, −0.5)", "distance_to_the_next_valence_band_eV": 0.41}, "structure": {"cell": {"a": 15.177, "b": 4.581, "c": 8.041, "beta": 98.43}, "sites": [["Pb", "2a", 0, 0, 0], ["Pb", "4i", 0.2559, 0, 0.776], ["Te", "4i", 0.3737, 0, 0.1233], ["At", "4i", 0.1141, 0, 0.3825]], "relaxed_in": "r²SCAN+rVV10", "starting_structure": "a guess, made by putting other elements into another crystal's structure, with its cell estimated from like compounds, by learned potentials and a fit to DFT's volumes"}, "ground_state": {"method": "r²SCAN+rVV10", "program": "dft", "energy_above_hull_meV_per_atom": 28, "magnetic_order": "none"}, "notes_on_the_results": {"notes": ["Spin–orbit coupling, which is left out, takes much of HSE06's gap, so the real masses may be far from these, and even several times lighter.", "Spin–orbit coupling may invert these bands, which would make these masses false."]}, "run_times": {"this_property": ["r²SCAN+rVV10 single point with band energies, 2 runs (7 atoms, 36 k-points): 20 s (bands at 1 k-point) and 40 s (bands at 58 k-points) on 4 vCPUs (Intel Xeon).", "r²SCAN+rVV10 single point with band energies, 5 runs (7 atoms, 36 k-points): from 9 s (bands at 99 k-points) to 43 s (bands at 320 k-points) on 16 vCPUs, summing to 2.7 min.", "BoltzTraP2, band interpolation and Boltzmann transport (7 atoms, 4 bands, 658 irreducible k-points): 45 s on 4 vCPUs (AMD EPYC).", "Together these used 50 vCPU-minutes."]}}